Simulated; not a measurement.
{"property": "XPS core-level shifts at a defect", "host": "silicon", "formula": "Si", "space_group": "Fd-3m", "defect": "Bi on a site of Si next to Sn on a site of Si", "symbol": "Bi_Si–Sn_Si(+1)", "charge": 1, "series": ["Core-level shifts of Sn in silicon", "Core-level shifts of Bi in silicon", "Core-level shifts of the host's atoms around a guest on a site of Si next to Sn on a site of Si in silicon"], "method": "Every value is calculated by DFT, and not measured, in the plane-wave PAW program VASP 6.6.1. The cell has 216 sites, on a lattice from r²SCAN in our DFT code, with one mean-value k-point, a cutoff of 320 eV and the PAW files Bi_d, Si_GW and Sn_d. The start is the lowest state of this charge in an earlier search of many sites, shapes and spins, in r²SCAN and HSE06. Its relaxation is in the meta-GGA r²SCAN, as a closed shell. That state's bonds, charges and core levels are used to choose at most three atoms, within 5.5 Å of the defect. On that structure, r²SCAN, the screened hybrid HSE06 and the GGA PBEsol give each one's binding energy as the difference of two total energies (ΔSCF), without and with a whole core hole. Its electron leaves the cell, the valence electrons relax, and the atoms and the other core electrons are held. The hole has no spin, and there is no spin–orbit coupling. Such an energy holds a constant of the PAW file, so only its shift is given, from a reference in the same supercell. Our own code aligns each cell with the perfect one by its far atoms' core levels, and takes out the potential of a charged defect's images, as Kumagai and Oba's point charges (Phys. Rev. B 89, 195205) in the crystal's calculated static permittivity. The warm-ups start from neutral atoms' density, which in a charged cell draws a harmless warning from VASP's mixer (BRMIX).", "definitions": "A positive shift is to a higher binding energy. It's that between two peaks of one sample, with one Fermi level, in the limit of few defects. A defect that moves the Fermi level also moves all the peaks together, which isn't counted. A charged defect's own potential is counted, with no screening by free carriers or by a nearby defect of the other sign. The initial-state part is from the Kohn–Sham core level in the ground state, and the screening part is the rest, which is negative where the electrons screen the hole better than at the reference. The final state is the one that an SCF with a closed shell reached, and there are no satellites, widths or intensities. Few atoms lie beside a dilute defect, so a shift doesn't show that its peak could be seen. A small v is a vacancy.", "lab_check": "This method missed its lab check, whose mark was a mean miss of 25%. On 36 shifts of a host's atom with one or two known bonds changed, r²SCAN's mean miss was 0.63 eV, or 56% of the measured shifts' mean size (59% in HSE06 and 52% in PBEsol). Of the 34 that were measured at 0.3 eV or more, it gave 33 the right sign and 1 almost no shift, but it gave the smaller shift of Si–H in silicon the wrong sign. All are lines of O, C, Si, Ge or As, so no metal's line was checked, and none was measured at a lone defect in a bulk crystal. They are of the same bond at a surface, at an interface or in a film, where its strain, screening and charge differ. Our shift was too large in 13 of the 14 where our defect was charged (mostly O–H), and too small in 15 of the 22 where it was neutral. On 6 shifts between two forms of a guest, mostly in heavily doped or implanted samples, r²SCAN's mean miss was 2.55 eV (89%), with every sign right. Most of that miss is from two shifts in SiO₂ between forms of opposite charge, which it made about 2.5 times too large.", "known_error": "In our tests in r²SCAN, a cell about twice as large moved 35 shifts at 16 charged defects by a mean 0.02 eV (1.5% of their mean size) and at most 0.08, and 12 shifts at 6 neutral ones by a mean 0.04 eV (6%) and at most 0.15, at a deep defect in silicon. A cutoff of 600 eV with harder PAW files for the light elements moved 20 shifts by a mean 0.01 eV (0.7%). Like atoms' core levels in the perfect cells differ by up to 0.04 eV, and mostly by under 0.01, so a shift of under 0.1 eV means little. Searching 61 defects again, with three times the random moves, found a lower state at 7 of their 183 stable charges (4%).", "notes": ["With one k-point, atoms that should be alike beside a deep defect in silicon can differ in their places and shifts, and the most shifted of them is the one given. ", "Bi's PAW file holds its 5s and 5p shells frozen. It wasn't tested, but in our tests on gas molecules such files made W's and Pt's 4f shifts 31 and 4% larger than all-electron ΔSCF's in PySCF.", "In our tests on a few gas molecules, the frozen core of this PAW file for Si made Si 2p shifts about 10% larger than all-electron ΔSCF's in PySCF with bonds to F or Cl, and about 20% with bonds to O."], "lines": [{"line": "Sn 3d", "atom": "Sn1", "which": "the defect's own Sn", "neighbours_in_r²SCAN": "3 Si at 2.51 Å and 1 Bi at 2.79 Å", "against": "the line of Sn_Si(0) in the same crystal", "shift_eV": {"r²SCAN": 0.51, "HSE06": 0.53, "PBEsol": 0.48}, "agreement_between_methods": "The three methods agree on the sign. They span 0.05 eV, or 10% of their mean size.", "parts_in_r²SCAN_eV": {"initial_state": 0.56, "screening": -0.05}, "alignment_and_images_included_in_r²SCAN_eV": 0.25, "reference_sites_in_r²SCAN": [{"neighbours": "4 Si at 2.53 Å"}]}, {"line": "Bi 4f", "atom": "Bi2", "which": "the defect's own Bi", "neighbours_in_r²SCAN": "3 Si at 2.60 to 2.61 Å and 1 Sn at 2.79 Å", "against": "the line of Bi_Si(+1) in the same crystal", "shift_eV": {"r²SCAN": -0.13, "HSE06": -0.13, "PBEsol": -0.12}, "agreement_between_methods": "The three methods agree on the sign. They span 0.01 eV, or 8% of their mean size.", "parts_in_r²SCAN_eV": {"initial_state": -0.11, "screening": -0.02}, "alignment_and_images_included_in_r²SCAN_eV": 0.03, "reference_sites_in_r²SCAN": [{"neighbours": "4 Si at 2.62 Å"}]}, {"line": "Si 2p", "atom": "Si8", "which": "the Si whose bonds the defect changes most, or one of several such, which is on or near a site of its own, 2.6 Å from the nearest part of the defect", "neighbours_in_r²SCAN": "3 Si at 2.33 to 2.34 Å and 1 Bi at 2.61 Å", "against": "the line of Si in the perfect crystal", "shift_eV": {"r²SCAN": 0.49, "HSE06": 0.51, "PBEsol": 0.45}, "agreement_between_methods": "The three methods agree on the sign. They span 0.06 eV, or 12% of their mean size.", "parts_in_r²SCAN_eV": {"initial_state": 0.58, "screening": -0.09}, "alignment_and_images_included_in_r²SCAN_eV": 0.28, "reference_sites_in_r²SCAN": [{"neighbours": "4 Si at 2.36 Å"}]}], "structure_in_r²SCAN": {"shape": "One Sn lies 0.30 Å from a 4-fold site of Si, with 3 Si at 2.51 Å and 1 Bi at 2.79 Å. One Bi lies on a 4-fold site of Si, with 3 Si at 2.60 to 2.61 Å and 1 Sn at 2.79 Å. Those two atoms are 2.79 Å apart.", "largest_force_eV_per_Å": 0.02, "triplet_above_the_closed_shell_at_this_structure_and_k_point_eV": 1.01, "nearest_and_most_shifted_atoms": {"columns": "atom, x, y and z (Å from the defect's middle), and initial-state shift (eV; Bi 4f, Si 2p and Sn 3d) from its own site in the perfect crystal, or for one of the defect's own atoms from its reference", "rows": ["Sn1 0.808 -0.801 -0.808 +0.56", "Bi2 -0.808 0.802 0.808 -0.11", "Si3 2.141 0.865 -2.140 +0.24", "Si4 2.137 -2.137 0.858 +0.23", "Si5 -0.858 -2.137 -2.136 +0.23", "Si6 0.788 2.262 2.258 +0.58", "Si7 -2.258 2.262 -0.788 +0.58", "Si8 -2.265 -0.793 2.266 +0.58", "Si9 3.411 -0.630 -3.411 +0.22", "Si10 3.411 -3.411 -0.629 +0.21", "Si11 0.629 -3.412 -3.411 +0.21", "Si12 -3.511 0.736 3.511 +0.29", "Si13 -3.509 3.510 0.735 +0.29", "Si14 -0.735 3.510 3.510 +0.29", "Si15 -3.500 -2.040 0.716 +0.33", "Si16 -0.716 -2.039 3.501 +0.33", "Si17 -3.498 0.717 -2.039 +0.32", "Si18 -0.713 3.500 -2.039 +0.33", "Si19 2.040 3.500 0.713 +0.33"]}, "references": {"Bi_Si(+1)": "One Bi lies on a 4-fold site of Si, with 4 Si at 2.62 Å.", "Sn_Si(0)": "One Sn lies on a 4-fold site of Si, with 4 Si at 2.53 Å."}, "primitive_cell_Å": ["0.0000 2.7221 -2.7221", "-2.7221 -2.7221 0.0000", "0.0000 2.7221 2.7221"], "supercell_matrix": [[-3, -6, -3], [-3, 0, 3], [-3, 0, -3]], "nearest_image_Å": 16.3}, "run_times": ["r²SCAN relaxation in VASP, with core levels and a triplet's single point, 3 runs (216 atoms): 765 to 880 s each on 16 vCPUs (AMD EPYC).", "r²SCAN relaxation of the perfect cell in VASP, with core levels and Bader charges (216 atoms): 466 s on 16 vCPUs (AMD EPYC).", "r²SCAN single point in VASP, and its Bader charges in critic2 (216 atoms): 447 s on 16 vCPUs (Intel Xeon).", "r²SCAN single points without a core hole and with each, in VASP, from a semilocal warm-up, 4 runs (216 atoms): 469 to 961 s each on 16 vCPUs (AMD EPYC, Intel Xeon).", "HSE06 single point without a core hole, in VASP, from a semilocal warm-up, 4 runs (216 atoms): 780 to 1,424 s each on 16 vCPUs (AMD EPYC).", "HSE06 single point with a core hole, in VASP, from a semilocal warm-up, 6 runs (216 atoms): 870 to 1,245 s each on 16 vCPUs (AMD EPYC).", "PBEsol single points without a core hole and with each, in VASP, from a semilocal warm-up, 4 runs (216 atoms): 253 to 546 s each on 16 vCPUs (AMD EPYC).", "PBEsol single point without a core hole, in VASP, from a semilocal warm-up (216 atoms): 156 s on 16 vCPUs (AMD EPYC)."]}